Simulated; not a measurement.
{"formula": "BaLaAsO", "space_group": "Pmc2_1", "property": "Bader charges", "method": {"name": "r²SCAN+rVV10, with Bader's analysis of the density", "program": "our DFT code", "known_error": "In our tests on over 100 crystals, our DFT code's and VASP's mean charges of an element differed by 0.01 e in the median, and by about 0.3 e at most, in perchlorates, where our DFT code's match a calculation with all the electrons."}, "notes": ["A Bader charge is not an oxidation state: in a salt it's usually smaller, and in an alloy it also counts how the atoms share the space.", "Our own script averages the atoms' charges, and gives any maximum of the density on a bond between two like atoms of a non-metal or metalloid to those atoms."], "caution": "The crystal's structure or ground state is in some doubt; see the notes after the results.", "values": {"mean_charges_e": {"Ba": 1.4, "La": 1.81, "As": -1.79, "O": -1.41}, "mean_basin_volumes_Å3": {"Ba": 31.3, "La": 22.3, "As": 46.2, "O": 18.1}}, "structure": {"cell": {"a": 4.553, "b": 7.284, "c": 7.125}, "sites": [["Ba", "2a", 0, 0.1362, 0], ["La", "2b", 0.5, 0.4733, 0.3065], ["As", "2a", 0, 0.314, 0.5569], ["O", "2b", 0.5, 0.2901, 0.0389]], "relaxed_in": "r²SCAN+rVV10", "starting_structure": "a calculated one from the Open Quantum Materials Database"}, "ground_state": {"method": "r²SCAN+rVV10", "program": "our DFT code", "energy_above_hull_meV_per_atom": 129, "magnetic_order": "none"}, "notes_on_the_results": {"notes": ["The remaining notes are on the crystal's structure and ground state.", "At its size, the gap in r²SCAN+rVV10 is typically 20 to 40% too narrow, by our tests, and can be under half the real one."]}, "run_times": {"this_property": ["Our DFT code, r²SCAN+rVV10 single point with Bader charges (8 atoms, 160 k-points): 32 s on 4 vCPUs (AMD EPYC)."]}}